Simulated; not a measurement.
{"formula": "C9H4Ag2N2O3", "space_group": "C2/c", "property": "refractive index and optical absorption", "method": {"name": "r²SCAN+rVV10 by independent particles, moved to HSE06's gap, without excitons, local fields, phonons or spin–orbit coupling", "program": "dft", "known_error": "In our tests on 54 crystals with direct gaps over 1.2 eV, it missed the refractive index measured below the gap by 3% on average, while Abbe numbers were about a quarter too high, and absorption near the edge was often only half the measured."}, "notes": ["Local fields would lower the index and the absorption most for light polarised perpendicular to its layers. In our tests on four layered semiconductors, that index less the one within the layers was 0.2 to 0.6 too high, so a large birefringence may be half the real one, and a small one many times too small or of the wrong sign.", "The onsets share the error of HSE06's gap. In our tests on 80 compounds of Cu or Ag, HSE06 missed the measured gap by 0.35 eV on average, and was usually too narrow.", "The remaining notes are on the crystal's structure and ground state.", "r²SCAN+rVV10 puts Cu's and Ag's filled d levels too high, so such a compound's gap is typically 0.6 to 1.1 eV too narrow, and can close."], "caution": "The crystal's structure or ground state is in some doubt; see the notes after the results.", "values": {"refractive_index_at_long_wavelengths": 1.96, "electronic_permittivity": 3.85, "refractive_index_at_589_nm": 2.09, "refractive_index_at_589_nm_by_polarisation": {"perpendicular to the ab plane": 1.86, "along b": 2.08, "along a": 2.32}, "birefringence_at_long_wavelengths": 0.413, "birefringence_at_589_nm": 0.457, "abbe_number": null, "onset_of_direct_absorption_at_1_per_μm_eV": 2.51, "onset_above_band_gap_eV": 0.01, "onset_of_direct_absorption_at_10_per_μm_eV": 3.44, "direct_absorption_at_589_nm_per_μm": 0, "efficiency_of_an_ideal_solar_cell_0.5_μm_thick_by_direct_absorption_percent": 12.0}, "structure": {"cell": {"a": 13.42, "b": 22.439, "c": 7.23, "beta": 112.33}, "sites": [["Ag", "4a", 0, 0, 0], ["Ag", "4e", 0, 0.1034, 0.25], ["Ag", "8f", 0.1731, 0.0378, 0.8471], ["C", "8f", 0.0251, 0.3793, 0.5117], ["C", "8f", 0.0368, 0.318, 0.5484], ["C", "8f", 0.0718, 0.4083, 0.0051], ["C", "8f", 0.109, 0.4137, 0.4988], ["C", "8f", 0.1352, 0.2916, 0.5782], ["C", "8f", 0.1392, 0.047, 0.5171], ["C", "8f", 0.2079, 0.079, 0.4893], ["C", "8f", 0.2072, 0.3864, 0.5262], ["C", "8f", 0.2199, 0.325, 0.5687], ["O", "8f", 0.0448, 0.1878, 0.077], ["O", "8f", 0.1148, 0.1054, 0.0288], ["O", "8f", 0.1244, 0.1854, 0.865], ["N", "8f", 0.0947, 0.1608, 0.9867], ["N", "8f", 0.1484, 0.4333, 0.0109], ["H", "8f", 0.0291, 0.2913, 0.9452], ["H", "8f", 0.099, 0.4611, 0.4702], ["H", "8f", 0.1448, 0.2445, 0.6128], ["H", "8f", 0.2025, 0.1953, 0.4028]], "relaxed_in": "r²SCAN+rVV10", "starting_structure": "a measured one from the Crystallography Open Database"}, "ground_state": {"method": "r²SCAN+rVV10", "program": "dft", "energy_above_hull_meV_per_atom": 589, "magnetic_order": "none"}, "notes_on_the_results": {"notes": ["Every transition is moved up by 0.76 eV, which makes the least direct gap 2.51 eV, as in HSE06. That is also its band gap.", "The transition across r²SCAN+rVV10's least direct gap, at Γ, is weak: its Kane energy 2|p|²/m is 0.57 eV, as a mean over polarisations. The first transition at that point whose mean Kane energy is 1 eV or more lies 1.80 eV higher.", "Some polarisation reaches 1 per μm at 2.51 eV, and at 2.96 eV all of them do, a spread of 0.45 eV. The first polarisation lies at 51° from c and the last at 15° from c, 67° apart.", "Up to 10 eV, the mean ε₂, smoothed by 0.1 eV, has peaks of 3.1 at 4.3 eV, 5.2 at 5.3 eV and 1.9 at 9.4 eV.", "The mean index rises by 0.2281 from 656 to 486 nm, for an Abbe number of 4.8, which doesn't count, since the crystal absorbs at or near those wavelengths.", "Sunlight (AM1.5G) offers 6.1 mA/cm² above the band gap of 2.51 eV, of which a film 500 nm thick on a mirror, with no reflection at its front, absorbs 5.9. With only the radiative loss of a perfect absorber with that gap, a film's efficiency would be 12.0%.", "The remaining notes are on the crystal's structure and ground state.", "The crystal's relaxation moved far from the starting structure."]}, "run_times": {"this_property": ["HSE06 single point with band energies (80 atoms, 6 k-points, bands at 4 k-points): 46 s on 32 vCPUs (Intel Xeon).", "r²SCAN+rVV10 single point with independent-particle optics (80 atoms, 20 k-points, 434 bands, k·p interpolation between the k-points): 83 s on 16 vCPUs (Intel Xeon).", "r²SCAN+rVV10 single point with independent-particle optics (80 atoms, 20 k-points, 1 k-point for the optics, 109 empty bands): 90 s on 16 vCPUs (Intel Xeon).", "Together these used 71 vCPU-minutes."]}}